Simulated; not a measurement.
{"formula": "La4Bi2PS", "space_group": "Imma", "property": "relaxed structure and formation energy", "method": {"name": "r²SCAN+rVV10", "program": "dft"}, "notes": ["A learned potential took the relaxation's first steps, and DFT finished it. No distortion of lower symmetry was looked for, except any that an order of spins or orbitals brings, so the crystal may be unstable against one.", "The values with spin–orbit coupling rest on a further run, with no atom moved. All the others leave it out.", "The hull is built from a list of measured and predicted phases of these elements, in the same method. Most of those were relaxed by a learned potential and then loosely by DFT, which in a few left the potential's cell as it was.", "Without spin–orbit coupling, which lowers free atoms of Tl, Pb, Bi and Po, the cohesive energy is too high.", "The states at the Fermi level are averaged over about 0.1 eV.", "A label such as La1 counts that element's sites, in the structure's order.", "Our list of phases has no other structure of this formula, so none was compared."], "values": {"formation_energy_eV_per_atom": -1.689, "energy_above_hull_meV_per_atom": 63, "cohesive_energy_eV_per_atom": 5.27, "band_gap_eV": 0.0, "states_at_fermi_level_per_eV_per_atom": 0.36, "unenhanced_sommerfeld_coefficient_mJ_per_K2_per_mol_of_atoms": 0.85, "density_g_per_cm3": 6.92, "volume_Å3_per_atom": 31.11, "magnetic_order": "none", "formation_energy_with_spin_orbit_eV_per_atom": -1.686, "band_gap_with_spin_orbit_eV": 0.0, "states_at_fermi_level_with_spin_orbit_per_eV_per_atom": 0.38, "dimensions_of_bonding": 3, "is_polar": false, "nearest_neighbours_Å": {"La–P": 3.02, "La–S": 3.06, "La–Bi": 3.24}, "neighbours": {"La1": "2 P at 3.03 Å, 1 S at 3.06 Å and 3 Bi (1 at 3.24 and 2 at 3.27 Å)", "La2": "1 P at 3.02 Å, 2 S at 3.06 Å and 3 Bi (2 at 3.24 and 1 at 3.26 Å)", "Bi1": "6 La at 3.24 Å [octahedron, angles 86 to 94°]", "Bi2": "6 La (2 at 3.26 and 4 at 3.27 Å) [octahedron, angles 85 to 95°]", "P": "6 La (2 at 3.02 and 4 at 3.03 Å) [PLa₆ octahedron, angles 86 to 94°]", "S": "6 La at 3.06 Å [SLa₆ octahedron, angles 85 to 95°]"}, "lowest_mixture_of_other_formulas": [{"formula": "LaBi", "space_group": "Fm-3m", "share_of_atoms": 0.5, "formation_energy_eV_per_atom": -1.305, "structure_is_from": "the Materials Project"}, {"formula": "La2PS", "space_group": "R-3m", "share_of_atoms": 0.5, "formation_energy_eV_per_atom": -2.199, "structure_is_by_analogy": true}], "energy_above_that_mixture_meV_per_atom": 63}, "structure": {"cell": {"a": 8.857, "b": 8.943, "c": 12.568}, "sites": [["La", "8h", 0, 0.0185, 0.7428], ["La", "8i", 0.2355, 0.25, 0.5095], ["Bi", "4a", 0, 0, 0], ["Bi", "4c", 0.25, 0.25, 0.25], ["P", "4d", 0.25, 0.25, 0.75], ["S", "4b", 0, 0, 0.5]], "relaxed_in": "r²SCAN+rVV10", "before_relaxation": {"source": "a calculated one from the Alexandria database", "space_group": "Imma", "cell": {"a": 8.887, "b": 8.964, "c": 12.611}, "sites": [["La", "8h", 0, 0.02, 0.742], ["La", "8i", 0.2341, 0.25, 0.5105], ["Bi", "4a", 0, 0, 0], ["Bi", "4c", 0.25, 0.25, 0.25], ["P", "4d", 0.25, 0.25, 0.75], ["S", "4b", 0, 0, 0.5]]}}, "notes_on_the_results": {"notes": ["Through its 2 P and 1 S, La1 shares edges with 3 La, and corners with 9 La (La–P/S–La 93 to 180°). Through its 1 P and 2 S, La2 shares edges with 3 La, and corners with 9 La (La–P/S–La 93 to 180°). That count leaves out Bi.", "The formation energy is relative to double hcp La, rhombohedral Bi, black P (measured enthalpies usually start from red P or else from white P, which lies higher) and orthorhombic S₈.", "No lower state came from starting with parallel spins."], "on_the_method": {"known_error": "On compounds with a large volume per atom in our tests, it missed measured formation enthalpies by 0.06 eV per atom and volumes by 1.7% on average. Its competing phases and elements may have used any of our builds. Put on one zero, their energies agreed within 0.13 meV per atom in nine of ten, but about one magnetic run in fifty ended in another state."}}, "run_times": {"relaxation_and_ground_state": ["The learned potential PET-MAD, first guess at the structure, which DFT may not use (16 atoms): 15 s on 4 vCPUs (AMD EPYC).", "r²SCAN+rVV10 single point, 2 runs (16 atoms): 34 s (72 k-points, light settings) and 54 s (3×3×3 k-mesh, spin-polarised) on 4 vCPUs (Intel Xeon).", "r²SCAN+rVV10 single point, 3 runs (16 atoms): from 11 s (192 k-points) to 16 s (72 k-points, spin-polarised, light settings) on 16 vCPUs, summing to 40 s.", "r²SCAN+rVV10 relaxation (16 atoms, 72 k-points, 4 steps): 10 s on 16 vCPUs (AMD EPYC).", "r²SCAN+rVV10 single point with band energies (16 atoms, 5×5×5 k-mesh, bands at 95 k-points): 38 s on 16 vCPUs (Intel Xeon).", "r²SCAN+rVV10 single point with density of states (16 atoms, 48 k-points, 384-point k-mesh for the density of states): 19 s on 16 vCPUs (AMD EPYC).", "r²SCAN+rVV10+SOC single point with density of states (16 atoms, 48 k-points, 384-point k-mesh for the density of states): 2.6 min on 16 vCPUs (Intel Xeon).", "Together these used 77 vCPU-minutes."]}}